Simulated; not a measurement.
{"formula": "AgV(SO4)2", "space_group": "C2/m", "property": "effective masses", "method": {"name": "r²SCAN+U without spin–orbit coupling or phonons, as the bare bands' conductivity masses, averaged over each edge's carriers at 300 K", "program": "The DFT code and BoltzTraP2 26.3.1"}, "notes": ["A carrier's mass is the harmonic mean over directions.", "The distance to the next band is the least at one k-point, among the states within 0.1 eV of the edge.", "A density-of-states mass is that of one band with both spins which would hold as many carriers.", "The moments are held in their order, which a real crystal may have lost at 300 K. Another order, even of nearly the same energy, can halve or double a heavy mass.", "Values are capped at 50 mₑ. A heavier mass is only rough, and the interpolation's noise can make it far too light.", "These masses can depend strongly on the U, and with the same U two codes differed by a quarter in one of our tests. Real carriers in such a crystal may hop as small polarons, which are left out.", "Coordinates of k are in the reciprocal axes of the conventional cell.", "The remaining notes are on the crystal's structure and ground state.", "In our tests on oxides, the gap in r²SCAN with a U missed measured ones by 0.5 eV on average, and was about as often too wide as too narrow.", "r²SCAN+U can choose the wrong magnetic order, or give one to a crystal that really has none."], "caution": "Some of these results are doubtful; see the notes after them.", "structure": {"cell": {"a": 8.147, "b": 5.187, "c": 7.293, "beta": 88.98}, "sites": [["Ag", "2a", 0, 0, 0], ["V", "2c", 0, 0, 0.5], ["S", "4i", 0.3545, 0, 0.7153], ["O", "4i", 0.239, 0, 0.5628], ["O", "4i", 0.2786, 0, 0.8957], ["O", "8j", 0.0362, 0.2677, 0.3047]], "relaxed_in": "r²SCAN+U (U = 1 eV on V)", "starting_structure": "a calculated one from the Materials Project"}, "values": {"electron_mass_mₑ": 3.4, "electron_masses_by_direction_mₑ": {"along b": 1.3, "at 3° from the normal to the bc plane": 9.6, "at 3° from c": "over 50"}, "electron_density_of_states_mass_mₑ": 3.3, "effective_density_of_conduction_states_at_300_K_per_cm3": 1.5e+20, "conduction_bottom_at": "zone-boundary point k = (1, 0, 0.5)", "distance_to_the_next_conduction_band_of_its_spin_eV": 2.06, "distance_to_the_conduction_bottom_of_the_other_spin_eV": 1.3, "hole_mass_mₑ": 3.2, "hole_masses_by_direction_mₑ": {"at 5° from a": 2.3, "along b": 2.5, "at 5° from the normal to the ab plane": 11}, "hole_density_of_states_mass_mₑ": 2.1, "effective_density_of_valence_states_at_300_K_per_cm3": 7.5e+19, "valence_top_at": "zone-boundary point k = (1, 0, 0)", "distance_to_the_next_valence_band_of_its_spin_eV": 0.3, "distance_to_the_valence_top_of_the_other_spin_eV": 0.4}, "ground_state": {"method": "r²SCAN+U", "program": "dft", "energy_above_hull_meV_per_atom": 0, "magnetic_order": "ferromagnetic", "kind_of_order_is_decided_in_this_method": false}, "notes_on_the_results": {"notes": ["Electrons, whose edge lies at the zone-boundary point k = (1, 0, 0.5): 1.30 mₑ along b, 9.59 at 3° from the normal to the bc plane and 55 at 3° from c, with a harmonic mean of 3.37. Their density-of-states mass, that of one band with both spins which would hold as many carriers as all their valleys do, is 3.29 mₑ. At the edge's own wavevector, the next band of its spin lies 2.51 eV higher. Among the states within 0.1 eV of the edge, that vertical distance falls to about 2.06 eV. The other spin's edge lies about 1.30 eV higher.", "The gap of these bands, 1.14 eV, is well under HSE06's, 2.79, but HSE06 can overstate the gaps of such compounds, so either may be the nearer.", "The remaining notes are on the crystal's structure and ground state.", "The magnetic order is undecided, since the lowest states are too close to rank with confidence.", "The gap depends on the order: in r²SCAN+U and on the same k-points, another state, with opposed spins and no net moment, has a gap that is 0.38 eV wider."], "on_the_method": {"known_error": "We have no test on magnets or on bands as narrow as its electrons' and holes', whose masses depend strongly on the functional and the U, and whose real carriers often hop as small polarons."}}, "run_times": {"this_property": ["r²SCAN+U single point with band energies, 5 runs (12 atoms, 288 k-points, spin-polarised): from 14 s (bands at 105 k-points) to 26 s (bands at 276 k-points) on 16 vCPUs (AMD EPYC), summing to 1.7 min.", "BoltzTraP2, band interpolation and Boltzmann transport (12 atoms, 4 bands, 611 irreducible k-points): 7 s on 4 vCPUs (AMD EPYC).", "Together these used 28 vCPU-minutes."]}}